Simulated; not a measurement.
{"formula": "Sr2FeO4", "space_group": "P2_1/c", "property": "band gap", "method": {"name": "HSE06, without phonons or spin–orbit coupling", "program": "dft", "known_error": "In our tests on 44 magnetic insulators of 3d metals, HSE06 missed the measured gap, mostly an edge of absorption, by 0.7 eV on average, and was usually too wide."}, "notes": ["Whether the gap is direct is judged in the zone of the magnetic cell, which is twice as large as the crystal's primitive cell and folds its bands.", "The remaining notes are on the crystal's structure and ground state.", "r²SCAN+U can choose the wrong magnetic order, or give one to a crystal that really has none."], "caution": "The crystal's structure or ground state is in some doubt; see the notes after the results.", "values": {"band_gap_eV": 2.43, "gap_type": "indirect, but nearly direct", "least_direct_gap_eV": 2.45, "sizes_of_the_largest_moments_within_atomic_spheres_μB": {"Fe": 2.98, "O": 0.15}}, "measured": ["Measured on Sr2FeO4 (I4/mmm): ordered moment 2.65 μB (for Fe, 1.8 K, neutron powder diffraction).", "Measured on Sr2FeO4 (I4/mmm): ordered moment 3.5 μB (for Fe, the largest in a cycloid that falls to 1.9 μB, at 1.8 K, by neutron diffraction, on a powder)."], "structure": {"cell": {"a": 6.024, "b": 7.29, "c": 10.713, "beta": 117.36}, "sites": [["Sr", "4e", 0.0098, 0.0084, 0.3012], ["Sr", "4e", 0.3047, 0.6513, 0.5702], ["Fe", "4e", 0.351, 0.2204, 0.5852], ["O", "4e", 0.1293, 0.1728, 0.1294], ["O", "4e", 0.2771, 0.1537, 0.926], ["O", "4e", 0.2822, 0.5146, 0.0872], ["O", "4e", 0.3152, 0.7339, 0.8215]], "relaxed_in": "r²SCAN+U (U = 2.5 eV on Fe)", "starting_structure": "a guess, made by putting other elements into another crystal's structure, and relaxing or resizing it with learned potentials"}, "ground_state": {"method": "r²SCAN+U", "program": "dft", "energy_above_hull_meV_per_atom": 86, "band_gap_eV": 1.13, "magnetic_order": "antiferromagnetic"}, "notes_on_the_results": {"notes": ["The remaining notes are on the crystal's structure and ground state.", "The crystal lies 86 meV per atom above another structure of this formula, one from the Materials Project in space group I4/mmm."]}, "run_times": {"this_property": ["HSE06 single point with band energies (56 atoms, 8 k-points, bands at 4 k-points, spin-polarised): 2.2 min on 32 vCPUs (Intel Xeon)."]}}